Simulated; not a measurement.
{"formula": "Li2Ca", "space_group": "Fd-3m", "property": "Bader charges", "method": {"name": "r²SCAN, with Bader's analysis of the density", "program": "our DFT code", "known_error": "In our tests on over 100 crystals, our DFT code's and VASP's mean charges of an element differed by 0.01 e in the median, and by about 0.3 e at most, in perchlorates, where our DFT code's match a calculation with all the electrons."}, "notes": ["A Bader charge is not an oxidation state: in a salt it's usually smaller, and in an alloy it also counts how the atoms share the space.", "Our own script averages the atoms' charges, and gives any maximum of the density on a bond between two like atoms of a non-metal or metalloid to those atoms.", "Electrons between the atoms, as in an electride, count as an atom's unless the density has a maximum there."], "caution": "Some of these results are doubtful; see the notes after them.", "values": {"mean_charges_e": {"Li": null, "Ca": null}, "mean_basin_volumes_Å3": {"Li": 4.9, "Ca": 35.0}, "electrons_outside_the_atoms_per_formula_unit": null}, "structure": {"origin_choice": 2, "cell": {"a": 8.808}, "sites": [["Li", "16c", 0, 0, 0], ["Ca", "8b", 0.375, 0.375, 0.375]], "relaxed_in": "r²SCAN", "starting_structure": "a measured one from the Crystallography Open Database"}, "ground_state": {"method": "r²SCAN", "program": "our DFT code", "energy_above_hull_meV_per_atom": 0, "magnetic_order": "none"}, "notes_on_the_results": {"notes": ["The density has maxima away from the nuclei, whose 2.11 electrons per formula unit belong to no atom.", "Some are so faint that a small change of the density could remove them. Li has +0.83 e with them and about +0.04 without and Ca has +0.45 e with them and about −0.08 without, so these charges are not settled.", "The basins leave out 47% of the cell, where the density is under 0.001 electrons per bohr³ or belongs to no atom."]}, "run_times": {"this_property": ["Our DFT code, r²SCAN single point with Bader charges (6 atoms, 8×8×8 k-mesh): 14 s on 4 vCPUs (AMD EPYC)."]}}